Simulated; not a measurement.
{"formula": "Sr2CrZrO6", "space_group": "I4/m", "property": "magnetocrystalline anisotropy and orbital moments", "method": {"name": "r²SCAN with spin–orbit coupling, in the projected form, by second variation", "program": "dft", "known_error": "Our tests hardly cover such a crystal, and so don't give its error. r²SCAN has no unique form for spins that can tilt. On 60 random magnets with small cells, in the DFT code but with older PAW data and coarser k-meshes, the spin–orbit part in its multicollinear form, which we trust less, differed from the projected form's by a median of 21%, and had the other sign for 6. In the projected form, second variation came within 10% of self-consistent runs for 56 of the 58 of those that had both."}, "notes": ["Spin–orbit coupling is added to the collinear state by second variation. In r²SCAN the spin moments within atomic spheres are Cr ±1.62 μB. This calculation leaves out the U, so its moments and gap differ from the ground state's. Without spin–orbit coupling, and on a rough k-mesh, the gap is about 0.2 eV.", "None of the insulators with first-row d³ or high-spin d⁵ ions that we set against measurement had a measured anisotropy over 0.3 meV per magnetic atom. Where the calculated one was larger, PBE and r²SCAN have differed by as much as a factor of two or three.", "An element's sites are numbered as they come in the structure.", "The remaining notes are on the crystal's structure and ground state.", "r²SCAN+U can choose the wrong magnetic order, or give one to a crystal that really has none.", "With a U, an order of the d orbitals can distort a crystal far more than it really does."], "caution": "Some of these results are doubtful; see the notes after them.", "values": {"anisotropy_constant_MJ_per_m3": -0.44, "anisotropy_energy_meV_per_magnetic_atom": -0.34, "easy_plane_at_right_angles_to": "c", "direction_is_clear_of_the_known_error": null, "orbital_moments_μB": {"spins along c": {"Cr": -0.004}, "spins along [1 0.92 0]": {"Cr": -0.042}}}, "structure": {"cell": {"a": 5.556, "c": 8.095}, "sites": [["Sr", "4d", 0, 0.5, 0.25], ["Cr", "2a", 0, 0, 0], ["Zr", "2b", 0, 0, 0.5], ["O", "4e", 0, 0, 0.2442], ["O", "8h", 0.201, 0.2748, 0]], "relaxed_in": "r²SCAN+U (U = 1 eV on Cr)", "starting_structure": "a calculated one from the Materials Project"}, "ground_state": {"method": "r²SCAN+U", "program": "dft", "energy_above_hull_meV_per_atom": 25, "magnetic_order": "antiferromagnetic"}, "notes_on_the_results": {"notes": ["In the calculated order, spins are parallel out to 5.56 Å, and opposed in all of the Cr–Cr pairs at 5.64 Å and in none at 7.86 Å. The real crystal's pattern can be another.", "These values may be far off, even in sign, since it is an insulator whose Cr has 2 of one spin's d orbitals, and none of the other's, over 80% full.", "The spins come out lying in the plane at right angles to c. Along c they cost 0.340 meV per magnetic atom more, so K = −0.44 MJ/m³. In our tests on insulators semilocal functionals have missed by as much as this K, so which direction is easiest is in some doubt.", "In meV per magnetic atom, the energy along [1 0.92 0] less that along c is made of −0.337 from spin–orbit coupling in second variation and −0.002 from the dipolar fields between the atoms (without a sample's shape). Half the change in each element's spin–orbit energy is Sr +0.022, Cr −0.333, Zr −0.009, O −0.016. That splits what two elements cause together equally between them, and would add up to the first part if second order were exact.", "Orbital moments are means over a site's atoms, projected on orthogonalised (Löwdin) atomic orbitals, in second variation, and positive where parallel to the atom's spin.", "The dipolar part is summed over the spin density of the run without spin–orbit coupling. It leaves out each atom's field on itself, taking an atom to be all the points that lie nearest to it. With touching spheres as the atoms, it would be +0.000 meV per magnetic atom, in place of −0.002.", "In its projected form, r²SCAN sees the spin density only along the direction that is being tested, so a tilt of the spins away from that direction has no exchange field.", "The finest k-mesh has 512 points, with a smearing of 0.05 eV. The directions are compared by their free energies at that smearing. The PAW data and the cutoff, of 594 eV, are the defaults of the DFT code.", "The anisotropy is for 0 K, and includes the dipolar energy. We haven't tested the orbital moments against measurements. The anisotropy belongs to the distorted crystal, and can be quite different in space group I4/mmm, with which the relaxation began.", "The remaining notes are on the crystal's structure and ground state.", "The crystal's relaxation began in space group I4/mmm with 10 atoms in the primitive cell, and didn't keep that symmetry.", "Against the structure on which the magnetic orders were first compared, the lowest one's relaxation strains the crystal by up to 1.6% and shifts atoms by up to 0.21 Å.", "In our tests on oxides of tetravalent or pentavalent Cr, so narrow a gap in r²SCAN with a U was typically a quarter of HSE06's. So it may be several times too narrow, though the only one that we could set against measurement was too wide."]}, "run_times": {"this_property": ["r²SCAN single point (20 atoms, 64 k-points, spin-polarised): 94 s on 4 vCPUs (Intel Xeon).", "NumPy and SciPy, dipolar sum over the spin density: 25 s on 4 vCPUs (Intel Xeon).", "r²SCAN single point with force-theorem magnetic anisotropy, continued from the converged state, 2 runs (20 atoms, 64 k-points, spin-polarised): 5.0 min and 24 min (512-point k-mesh for the non-self-consistent bands) on 4 vCPUs (Intel Xeon).", "Together these used 2.0 vCPU-hours."]}}